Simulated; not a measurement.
{"formula": "SrMgGa2Al", "space_group": "I-4m2", "property": "optical response and colour of a metal", "method": {"name": "r²SCAN", "program": "dft", "known_error": "In our tests on 21 metals, its reflectance near 633 nm missed the measured one by 4 percentage points in the median, but by 19 to 28 in copper, TiN and AuAl₂, and in an earlier test by 38 in VN."}, "notes": ["The spectrum is that of independent particles, without local fields or spin–orbit coupling. The free electrons' damping isn't calculated, but taken as 0.1 eV. The transitions between bands are smeared by 0.1 eV, and their lifetimes, which would smooth peaks and dips, are left out.", "A reflectance is a flat surface's at normal incidence, and the colour is that of its mirror reflection in daylight. They and ε are means over polarisations. The film is free-standing and has that mean ε, and the sunlight is AM1.5G. The sphere is far smaller than the wavelength, and a value for a range is a mean over photon energy. The dip is the lowest clear local minimum from 390 to 750 nm, and its place is only rough.", "The lowest plasmon is taken as the first energy at which ε₁ rises through zero with an ε₂ under 2, or under 5 if that zero is sharp. The strongest peak of energy loss can lie far higher. Over 8 eV ε₁ often grazes zero, so the plasmon can be many eV wide, and another zero could have counted. Its energy hasn't been tested against measurement."], "values": {"unscreened_plasma_energy_of_free_electrons_eV": 4.36, "least_unscreened_plasma_energy_over_polarisations_eV": 3.22, "polarisation_of_plasmon_and_onset": "across c", "lowest_plasmon_eV": 12.57, "interband_onset_eV": null, "reflectance_percent": {"450 nm": 51, "550 nm": 58, "633 nm": 58, "650 nm": 57}, "permittivity_at_633_nm": {"ε1": 1.4, "ε2": 27}, "dip_in_reflectance": {"wavelength_nm": 460, "reflectance_percent": 51}, "interband_ε2": {"0.5 eV": 12, "0.75 eV": 18, "1 eV": 19, "1.25 eV": 23, "1.5 eV": 24, "2 eV": 26, "3 eV": 19, "5 eV": 4.7}, "colour_CIELAB": {"L*": 81, "a*": -2, "b*": 5, "C*": 5}, "sunlight_absorbed_by_an_opaque_piece_percent": 44, "daylight_through_a_10_nm_film_percent": 18, "width_of_hyperbolic_range_eV": 0.1, "absorption_of_a_small_sphere_in_water_um2_per_um3": {"400 to 700 nm": 13, "700 to 1350 nm": 5.4}, "mean_interband_ε2_from_800_to_2500_nm": 20}, "structure": {"cell": {"a": 4.399, "c": 11.476}, "sites": [["Sr", "2a", 0, 0, 0], ["Mg", "2c", 0, 0.5, 0.25], ["Ga", "4e", 0, 0, 0.389], ["Al", "2d", 0, 0.5, 0.75]], "relaxed_in": "r²SCAN", "starting_structure": "a calculated one from the Alexandria database"}, "ground_state": {"method": "r²SCAN", "program": "dft", "energy_above_hull_meV_per_atom": 0, "magnetic_order": "none"}, "notes_on_the_results": {"notes": ["The free electrons' plasma energy is 4.36 eV (4.8 across c and 3.2 along c). The plasmon is given for light polarised across c, where the crystal conducts best. That polarisation's ε₁ first rises through zero at 1.08 eV, but with an ε₂ of 11 that is too damped to count as a plasmon. The lowest zero that is sharp, or has little loss, is the plasmon at 12.57 eV.", "Up to 8 eV, the mean ε₂ of the transitions between bands has a local peak of 28 at 1.8 eV. For light polarised across c, the ε₂ of the transitions between bands is already over 1 at 0.3 eV, the lowest energy that is looked at, so no onset is given. A clear window, in which it stays under 1 just above the plasmon, is looked for only where the plasmon lies under 5 eV.", "At 633 nm, by axis, ε is 5.4 + 25i across c and −6.7 + 32i along c. Depending on the polarisation, it reflects 54% across c and 65% along c, a contrast of 10 points by the unrounded values.", "Between 0.5 and 5 eV, a small sphere of it in water absorbs with its most prominent peak at 1.05 eV, where its cross-section for each volume is 7.2 μm² per μm³ and ε is −1.5 + 11i for the polarisation that absorbs most. By 5 eV that cross-section has risen further, to 99. The sphere's plasmon needs ε₁ near −3.5 and a small ε₂.", "From 0.56 eV to 0.66 eV the crystal is hyperbolic: ε₁ is negative for one polarisation and positive for another, and in both larger in size than ε₂. The loss matters least at 0.60 eV, where ε is −41 + 25i across c and 26 + 24i along c. Its lower end is set by the positive ε₁, and just beyond it ε is 20 + 21i along c. Its upper end is set by the positive ε₁, and just beyond it ε is 29 + 29i along c."]}, "run_times": {"this_property": ["r²SCAN single point with independent-particle optics (5 atoms, 512 k-points, 37 empty bands): 2.9 min on 4 vCPUs (AMD EPYC)."]}}